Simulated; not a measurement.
{"formula": "MgTa5Ru6", "space_group": "Immm", "property": "relaxed structure and formation energy", "method": {"name": "r²SCAN", "program": "dft", "known_error": "On alloys and other crystals with few anions or none in our tests, it missed measured formation enthalpies by 0.05 eV per atom and volumes by 1.5% on average. Its competing phases and elements may have used any of our builds. Put on one zero, their energies agreed within 0.13 meV per atom in nine of ten, but about one magnetic run in fifty ended in another state."}, "notes": ["A learned potential took the relaxation's first steps, and DFT finished it. No distortion of lower symmetry was looked for, except any that an order of spins or orbitals brings, so the crystal may be unstable against one.", "The values with spin–orbit coupling rest on a further run, with no atom moved and the spins started along c. All the others leave it out.", "The hull is built from a list of measured and predicted phases of these elements, in the same method. Most of those were relaxed by a learned potential and then loosely by DFT, which in a few left the potential's cell as it was.", "In our tests the cohesive energies of 22 transition metals missed by 0.4 eV per atom on average, and a compound carries its elements' errors in proportion.", "The states at the Fermi level are averaged over about 0.1 eV.", "A label such as Ta1 counts that element's sites, in the structure's order.", "The formation energy is relative to hcp Mg, bcc Ta and hcp Ru.", "Our list of phases has no other structure of this formula, so none was compared."], "caution": "Some of these results are doubtful; see the notes after them.", "structure": {"cell": {"a": 4.448, "b": 6.274, "c": 13.319}, "sites": [["Mg", "2a", 0, 0, 0], ["Ta", "2d", 0.5, 0, 0.5], ["Ta", "4i", 0, 0, 0.335], ["Ta", "4j", 0.5, 0, 0.1654], ["Ru", "4h", 0, 0.249, 0.5], ["Ru", "8l", 0, 0.25, 0.1681]], "relaxed_in": "r²SCAN", "before_relaxation": {"source": "a calculated one from the Alexandria database", "space_group": "Immm", "cell": {"a": 4.421, "b": 6.48, "c": 13.24}, "sites": [["Mg", "2a", 0, 0, 0], ["Ta", "2d", 0.5, 0, 0.5], ["Ta", "4i", 0, 0, 0.3371], ["Ta", "4j", 0.5, 0, 0.1656], ["Ru", "4h", 0, 0.2527, 0.5], ["Ru", "8l", 0, 0.2482, 0.169]]}}, "values": {"formation_energy_eV_per_atom": -0.426, "energy_above_hull_meV_per_atom": 39, "cohesive_energy_eV_per_atom": 7.03, "band_gap_eV": 0.0, "states_at_fermi_level_per_eV_per_atom": 0.79, "unenhanced_sommerfeld_coefficient_mJ_per_K2_per_mol_of_atoms": 1.86, "density_g_per_cm3": 13.72, "volume_Å3_per_atom": 15.49, "magnetic_order": "ferromagnetic", "kind_of_order_is_decided_in_this_method": false, "net_moment_μB_per_formula_unit": 0.82, "formation_energy_with_spin_orbit_eV_per_atom": -0.436, "band_gap_with_spin_orbit_eV": 0.0, "states_at_fermi_level_with_spin_orbit_per_eV_per_atom": 0.8, "dimensions_of_bonding": 3, "is_polar": false, "nearest_neighbours_Å": {"Ta–Ru": 2.7, "Mg–Ru": 2.73}, "neighbours": {"Mg": "8 Ru at 2.73 Å and 6 Ta (4 at 3.13 and 2 at 3.14 Å)", "Ta1": "8 Ru (4 at 2.72 and 4 at 2.73 Å), 4 Ta at 3.13 Å and 2 Mg at 3.14 Å", "Ta2": "8 Ru (2 at 2.70 and 6 at 2.72 Å) and 6 Ta (2 at 3.13, 2 at 3.14 and 2 at 3.17 Å)", "Ta3": "8 Ru (2 at 2.71 and 6 at 2.72 Å), 2 Mg at 3.13 Å and 4 Ta (2 at 3.14 and 2 at 3.17 Å)", "Ru1": "6 Ta (2 at 2.70, 2 at 2.71 and 2 at 2.72 Å), 2 Mg at 2.73 Å and 6 Ru (1 at 3.12, 1 at 3.15 and 4 at 3.16 Å)", "Ru2": "7 Ta (6 at 2.72 and 1 at 2.73 Å), 1 Mg at 2.73 Å and 6 Ru (2 at 3.11, 2 at 3.14 and 2 at 3.16 Å)"}, "lowest_mixture_of_other_formulas": [{"formula": "MgTa3Ru4", "space_group": "I4/mmm", "share_of_atoms": 0.667, "formation_energy_eV_per_atom": -0.485, "structure_is_by_analogy": true}, {"formula": "TaRu", "space_group": "P2/m", "share_of_atoms": 0.333, "formation_energy_eV_per_atom": -0.429, "structure_is_from": "our own calculations"}], "energy_above_that_mixture_meV_per_atom": 39}, "notes_on_the_results": {"notes": ["The relaxed crystal is itself among the listed phases, one from Alexandria.", "The magnetic order is undecided, since the lowest states are too close to rank with confidence. DFT often gives a metal weak moments that the real one lacks, so this one's may not be real."]}, "run_times": {"relaxation_and_ground_state": ["The learned potential PET-MAD, first guess at the structure, which DFT may not use (12 atoms): 11 s on 4 vCPUs (AMD EPYC).", "r²SCAN single point, 7 runs (12 atoms): from 6 s (200 k-points, light settings) to 53 s (200 k-points, spin-polarised, light settings) on 4 vCPUs (AMD EPYC), summing to 3.0 min.", "r²SCAN single point, 5 runs (spin-polarised): from 22 s (12 atoms, 480 k-points) to 69 s (24 atoms, 96 k-points, light settings) on 16 vCPUs (AMD EPYC), summing to 3.4 min.", "r²SCAN relaxation (12 atoms, 192 k-points, spin-polarised, 5 steps): 25 s on 16 vCPUs (AMD EPYC).", "r²SCAN single point with band energies (12 atoms, 480 k-points, bands at 220 k-points, spin-polarised): 21 s on 16 vCPUs (AMD EPYC).", "r²SCAN single point with density of states (12 atoms, 135 k-points, 1,080-point k-mesh for the density of states, spin-polarised): 22 s on 16 vCPUs (AMD EPYC).", "r²SCAN+SOC single point with density of states (12 atoms, 135 k-points, 1,080-point k-mesh for the density of states): 79 s on 16 vCPUs (AMD EPYC).", "Together these used 1.8 vCPU-hours."]}}